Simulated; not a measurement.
{"formula": "RbCuMnS2", "space_group": "I-4m2", "property": "magnetic ground state among collinear orders", "method": {"name": "r²SCAN", "program": "dft", "known_error": "On insulators without a U in our tests, it told rightly whether a magnet has a net moment or is an antiferromagnet in 124 of 135, missed measured ordered moments by 0.4 μB on average, and gave an order to 9 of 22 that really have none. Its competing phases and elements may have used any of our builds. Put on one zero, their energies agreed within 0.13 meV per atom in nine of ten, but about one magnetic run in fifty ended in another state."}, "notes": ["The moments are spins alone, and a site's is that within a sphere whose radius is about 0.4 of its atom's shortest bond."], "caution": "Some of these results are doubtful; see the notes after them.", "values": {"magnetic_order": "antiferromagnetic", "kind_of_order_is_decided_in_this_method": true, "net_moment_μB_per_formula_unit": 0.0, "site_moments_μB": {"Mn": [3.97, -3.97]}, "list_of_orders": [{"order": "the ground state's order (spins opposed in all of the Mn–Mn pairs at 3.98 Å and half at 7.41 Å)", "energy_meV_per_magnetic_atom": -147}, {"order": "spins opposed in half of the Mn–Mn pairs at 3.98 Å and half at 7.41 Å", "energy_meV_per_magnetic_atom": -75}, {"order": "spins opposed in none of the Mn–Mn pairs at 3.98 Å and all at 7.41 Å", "energy_meV_per_magnetic_atom": -2.3}, {"order": "parallel spins", "energy_meV_per_magnetic_atom": 0}]}, "structure": {"cell": {"a": 3.961, "c": 13.666}, "sites": [["Rb", "2a", 0, 0, 0], ["Cu", "2c", 0, 0.5, 0.25], ["Mn", "2d", 0, 0.5, 0.75], ["S", "4e", 0, 0, 0.3491]], "relaxed_in": "r²SCAN", "starting_structure": "a calculated one from the Materials Project"}, "ground_state": {"method": "r²SCAN", "program": "dft", "energy_above_hull_meV_per_atom": 0}, "notes_on_the_results": {"notes": ["By their coarse meshes of k-points, the list's energies can be several meV off.", "Spins are opposed in all of the Mn–Mn pairs at 3.96 Å and in none at 5.60 Å. The spins form alternating (110) layers, 2.8 Å apart.", "This is the lowest state found from four collinear starts. The list's distances and energies, per Mn, are from rougher runs with fewer k-points, on the structure relaxed from parallel spins. With the two compared states relaxed and with the full k-points, this state lies 156 meV per Mn below parallel spins.", "Without a U, the gap in r²SCAN of a compound with moments on an open d shell can be several times too narrow."]}}